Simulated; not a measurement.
{"formula": "BaZnSn2F8", "space_group": "P-1", "property": "effective masses", "method": {"name": "r²SCAN+rVV10 without spin–orbit coupling or phonons, as the bare bands' conductivity masses, averaged over each edge's carriers at 300 K", "program": "The DFT code and BoltzTraP2 26.3.1", "known_error": "In our tests against HSE06 with spin–orbit coupling, r²SCAN's mean masses were 8% off for the electrons of 12 semiconductors and 13% off for the holes of nine, which were mostly too light."}, "notes": ["A carrier's mass is the harmonic mean over directions.", "The distance to the next band is the least at one k-point, among the states within 0.1 eV of the edge.", "Coordinates of k are in the reciprocal axes of the conventional cell.", "The remaining notes are on the crystal's structure and ground state.", "The gap of a halide in r²SCAN+rVV10 is typically 25 to 35% too narrow, by our tests."], "caution": "The crystal's structure or ground state is in some doubt; see the notes after the results.", "values": {"electron_mass_mₑ": 0.98, "electron_masses_by_direction_mₑ": {"at 14° from [1−1−1]": 0.8, "at 10° from [110]": 0.9, "at 10° from [1−11]": 1.4}, "electron_mass_within_layers_mₑ": 1.0, "electron_density_of_states_mass_mₑ": 1.4, "effective_density_of_conduction_states_at_300_K_per_cm3": 4.4e+19, "conduction_bottom_at": "zone-boundary point k = (0, 0.5, 0)", "distance_to_the_next_conduction_band_eV": 0.32, "hole_mass_mₑ": 2.1, "hole_masses_by_direction_mₑ": {"at 7° from c": 0.87, "at 9° from the normal to the bc plane": 3.9, "at 6° from the normal to the ac plane": 23}, "hole_mass_within_layers_mₑ": 1.4, "hole_density_of_states_mass_mₑ": 4.2, "effective_density_of_valence_states_at_300_K_per_cm3": 2.2e+20, "valence_top_at": "zone-boundary point k = (0.5, −0.5, 0)", "distance_to_the_next_valence_band_eV": 0.94}, "structure": {"cell": {"a": 4.446, "b": 6.038, "c": 7.099, "alpha": 93.69, "beta": 75.26, "gamma": 91.35}, "sites": [["Ba", "1a", 0, 0, 0], ["Zn", "1b", 0, 0, 0.5], ["Sn", "2i", 0.3939, 0.5768, 0.2871], ["F", "2i", 0.0586, 0.766, 0.6608], ["F", "2i", 0.0573, 0.2865, 0.7211], ["F", "2i", 0.4212, 0.9409, 0.3227], ["F", "2i", 0.4898, 0.2873, 1.0001]], "relaxed_in": "r²SCAN+rVV10", "starting_structure": "a calculated one from the Alexandria database"}, "ground_state": {"method": "r²SCAN+rVV10", "program": "dft", "energy_above_hull_meV_per_atom": 72, "magnetic_order": "none"}, "notes_on_the_results": {"notes": ["The remaining notes are on the crystal's structure and ground state.", "The crystal's relaxation moved far from the starting structure."]}, "run_times": {"this_property": ["r²SCAN+rVV10 single point with band energies, 5 runs (12 atoms, 54 k-points): from 7 s (bands at 265 k-points) to 17 s (bands at 299 k-points) on 16 vCPUs (AMD EPYC), summing to 66 s.", "BoltzTraP2, band interpolation and Boltzmann transport (12 atoms, 3 bands, 690 irreducible k-points): 11 s on 4 vCPUs (AMD EPYC).", "Together these used 18 vCPU-minutes."]}}